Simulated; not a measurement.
{"material": "amorphous SiO₂/largely crystalline HfO₂ with an oxide layer of 50% Be and 50% P, at 3.6×10¹⁴ cations/cm²", "family": "thinner and thicker dipole layers between amorphous silica and largely crystalline hafnia", "design": {"dopant": "P", "codopant": "Be", "share": 50, "cations": 4}, "added_cations_1e14_per_cm2": {"Be": 1.81, "P": 1.81}, "method": "Learned potentials made this structure. NEP89 quenched the two films, and PET-MAD relaxed them, and then, with every mass set to 25 u, melted the middle of the stack at 5000 K, held it at 3200 K for 4.5 ps, cooled it to 1400 K in 9 ps and then to 100 K, and relaxed it. r²SCAN at 500 eV (PAW, Γ point, dipole correction) then relaxed it for up to 12 steps, towards 0.12 eV/Å. Atoms tagged 0 stayed where the potentials put them, and those tagged 2 moved as one body. The undoped stacks' and crystalline oxides' values were calculated beforehand in the DFT code, with the same PAW files. A threshold shift is the vacuum step of a blank, which is the same stack with a layer of HfO₂, less this stack's. In trials with P alone, at eight cations a cell, no chain of bonds joined the silica to the hafnia in 3 of 16 cells. The shift of such a cell is that of two separate faces with the oxide between them, and not of a bonded gate stack. The blank's layer has as many cations as this one. What HSE06 adds to the blank is taken from a blank with eight. No cell was tested for whether bonds still join the silica to the hafnia.", "check_against_measurements": "At this dose the method failed its check. With La, Al and Y, mean shifts from the blank were 0.165 V off, where predicting no shift gives 0.166, though the three came out in the measured order. From the stack with no layer, which wasn't the check's zero, they were 0.05 V off. The measured values were interpolated or scaled from other doses, and the other elements and quantities are unchecked at this one. No measured shift was compared for Be. No measured shift was compared for P.", "limits": "There is no silicon channel, gate metal or fixed charge, and the layer was put at the interface by hand. The potentials have no explicit long-range electrostatics. PET-MAD's energies favour large dipoles more than r²SCAN's do, so it probably exaggerates differences between layers. The slab's free faces can set its gap. The melt's height is fixed by an assumed volume for each oxide, which the added thickness mostly repeats.", "note": "This is one small glass. Its step scatters from glass to glass by 0.6 to 1.2 V, depending on the layer, so only the mean of many is a prediction. A state's shares are as the DFT code divides it among the atoms, and another division would give other shares.", "zero_of_the_shifts": "The blank only adds HfO₂ to HfO₂, which should shift nothing, yet its vacuum step lies 0.21 ± 0.05 V from that of the stack with no layer, for an unknown cause. So the zero of these shifts is unsure by about that much, and those from the blank were mostly more negative than the measured ones. This layer's mean shift is negative from the blank and positive from the stack with no layer, so the calculation doesn't show which way it moves a threshold.", "threshold_shift_of_all_cells_V": {"mean": -0.17, "standard_error": 0.089, "cells": 127, "mean_from_the_stack_with_no_layer": 0.041}, "r2SCAN": {"vacuum_step_hafnia_less_silica_eV": -1.196, "slab_gap_eV": 4.052, "highest_filled_state_shares": {"Si": 0.0, "O": 0.95, "Hf": 0.05, "Be": 0.0, "P": 0.0}, "lowest_empty_state_shares": {"Si": 0.0, "O": 0.4, "Hf": 0.59, "Be": 0.0, "P": 0.0}, "threshold_shift_V": -0.743, "largest_force_left_eV_per_angstrom": 0.103, "dopants": {"Be": {"effective_coordination_number": 2.96, "oxygen_bond_angstrom": 1.544, "share_of_its_oxygens_on_Si": 0.17, "share_of_its_oxygens_on_Hf": 0.67}, "P": {"effective_coordination_number": 3.96, "oxygen_bond_angstrom": 1.535, "share_of_its_oxygens_on_Si": 0.25, "share_of_its_oxygens_on_Hf": 0.62}}, "Si_O_Si_bridges": 41, "oxygens_on_one_Si": 15, "O_O_bonds": 0}, "structure_from_the_learned_potentials": {"cell_angstrom": [10.5, 10.5, 28.0], "elements": "Si O O Si O O O O O O O O O O Si O O O O Si O Si O Si O O O Si O O Si O Si Si O O O O O Si O O Si Si Si Si Si O O O O O O Si Si O O O Si Si Si Si O O O O O O Si Si O O O O O Hf O O Hf Hf O O O Hf Hf O Hf O Hf O O Hf O O O O O O O O O O Hf Hf O Hf O Hf Hf Hf O O Hf O O O O O O O O Hf O O O O O O Hf O O Hf O Hf Hf O Hf O Hf Hf Hf O O O Be O O Be O O O O P P O", "tags": "01100000110010110111111101010010011001101110101111100110110000110000011012222112121222122211122222122121112111112111221112112121122211112221212211111111111", "positions_angstrom": [[5.218, 5.362, 8.082], [2.951, 8.303, 11.713], [8.346, 3.829, 9.385], [4.324, 3.213, 6.193], [1.137, 1.319, 6.009], [6.629, 0.207, 6.212], [0.399, 10.289, 8.163], [4.559, 6.758, 7.523], [2.957, 4.638, 9.843], [5.247, 8.309, 13.133], [2.836, 3.386, 5.551], [2.194, 7.564, 6.739], [0.95, 8.979, 10.216], [7.838, 1.337, 8.329], [1.727, 3.66, 9.359], [9.171, 6.322, 10.096], [4.456, 1.588, 6.322], [8.891, 8.835, 9.69], [5.201, 4.614, 17.199], [10.469, 2.698, 11.402], [5.47, 5.344, 9.64], [4.361, 9.835, 9.527], [5.217, 8.86, 10.531], [6.072, 3.027, 11.905], [0.028, 6.51, 5.591], [1.644, 10.322, 12.525], [10.154, 7.907, 7.744], [8.579, 7.656, 10.793], [5.563, 3.87, 5.317], [4.366, 4.037, 7.616], [1.552, 1.176, 13.395], [4.326, 9.26, 6.371], [7.028, 4.199, 6.019], [9.448, 5.013, 9.208], [9.043, 5.725, 13.963], [3.38, 8.829, 8.735], [7.637, 2.713, 6.227], [3.848, 4.621, 19.093], [9.375, 8.299, 12.099], [1.472, 2.885, 6.288], [4.645, 3.655, 11.489], [7.219, 7.158, 11.511], [5.427, 5.339, 18.788], [0.607, 7.782, 6.421], [4.286, 5.003, 10.696], [0.201, 0.11, 6.542], [2.133, 9.579, 11.168], [7.022, 4.165, 12.48], [0.311, 1.946, 12.779], [9.972, 4.132, 11.925], [7.629, 10.188, 13.312], [1.792, 2.91, 7.879], [9.182, 0.542, 6.23], [4.528, 7.943, 11.745], [8.057, 2.257, 9.693], [9.522, 5.233, 7.64], [6.738, 2.181, 10.686], [1.37, 2.59, 10.531], [10.381, 8.952, 8.976], [7.81, 1.194, 6.727], [5.103, 0.162, 6.763], [3.623, 8.076, 7.31], [0.49, 4.661, 9.459], [9.359, 1.819, 10.566], [5.194, 0.178, 8.371], [0.514, 9.245, 5.707], [6.644, 5.122, 7.314], [0.252, 3.848, 5.815], [9.777, 5.136, 6.053], [8.725, 9.035, 13.367], [4.42, 6.298, 11.663], [8.309, 4.967, 5.331], [1.172, 1.103, 14.95], [5.454, 8.371, 20.858], [5.455, 5.652, 20.674], [1.957, 6.906, 22.255], [1.956, 5.653, 20.674], [4.413, 2.52, 15.388], [7.75, 0.684, 17.763], [5.452, 1.651, 22.247], [8.249, 6.428, 16.97], [3.702, 0.358, 22.612], [3.603, 9.14, 19.08], [7.203, 9.489, 21.144], [0.204, 4.244, 21.161], [1.951, 3.126, 20.865], [7.168, 5.995, 13.19], [7.2, 2.798, 22.681], [8.951, 1.651, 22.25], [8.954, 3.129, 20.869], [4.56, 0.229, 14.422], [2.285, 0.036, 18.458], [5.224, 8.342, 16.09], [7.203, 8.053, 22.678], [1.947, 0.402, 20.66], [8.958, 5.657, 20.68], [8.95, 0.404, 20.661], [1.956, 8.373, 20.857], [7.013, 9.656, 18.847], [0.202, 2.798, 22.683], [5.452, 0.4, 20.66], [5.58, 2.062, 13.176], [3.704, 4.241, 21.154], [0.16, 10.232, 16.0], [0.357, 4.198, 19.0], [0.419, 2.967, 17.407], [3.705, 8.054, 22.676], [4.667, 6.296, 16.14], [6.119, 9.432, 14.533], [1.914, 5.781, 18.542], [5.47, 6.89, 18.227], [0.755, 6.625, 15.492], [5.455, 6.905, 22.256], [9.221, 3.877, 17.116], [0.127, 6.769, 18.493], [0.502, 9.534, 19.017], [7.2, 0.356, 22.617], [3.707, 5.609, 22.629], [9.809, 1.175, 17.23], [1.826, 9.712, 16.753], [9.962, 9.153, 14.421], [3.705, 9.489, 21.14], [7.085, 10.371, 16.178], [3.007, 6.781, 17.387], [7.205, 5.61, 22.634], [0.912, 4.489, 14.215], [8.955, 8.376, 20.866], [5.873, 5.922, 14.627], [4.544, 2.43, 17.397], [5.454, 3.125, 20.862], [0.212, 5.61, 22.637], [1.95, 1.651, 22.248], [6.436, 2.104, 17.88], [5.277, 9.014, 18.015], [8.917, 5.332, 18.419], [7.01, 4.767, 19.045], [0.206, 9.491, 21.142], [0.199, 0.356, 22.617], [8.957, 6.908, 22.262], [9.298, 7.188, 15.549], [7.204, 4.243, 21.159], [4.364, 0.444, 17.595], [3.702, 2.799, 22.678], [0.209, 8.054, 22.676], [10.105, 4.743, 13.306], [3.055, 1.929, 13.344], [3.05, 5.644, 14.959], [10.44, 8.327, 18.241], [3.232, 0.096, 10.441], [1.558, 4.563, 16.658], [9.661, 8.69, 16.94], [2.291, 2.06, 17.909], [1.59, 5.362, 15.253], [4.389, 1.695, 14.089], [7.789, 7.935, 14.298]]}, "structure_after_r2SCAN": {"cell_angstrom": [10.5, 10.5, 28.0], "elements": "Si O O Si O O O O O O O O O O Si O O O O Si O Si O Si O O O Si O O Si O Si Si O O O O O Si O O Si Si Si Si Si O O O O O O Si Si O O O Si Si Si Si O O O O O O Si Si O O O O O Hf O O Hf Hf O O O Hf Hf O Hf O Hf O O Hf O O O O O O O O O O Hf Hf O Hf O Hf Hf Hf O O Hf O O O O O O O O Hf O O O O O O Hf O O Hf O Hf Hf O Hf O Hf Hf Hf O O O Be O O Be O O O O P P O", "tags": "01100000110010110111111101010010011001101110101111100110110000110000011012222112121222122211122222122121112111112111221112112121122211112221212211111111111", "positions_angstrom": [[5.218, 5.362, 8.082], [2.994, 8.208, 11.695], [8.39, 3.74, 9.412], [4.324, 3.213, 6.193], [1.137, 1.319, 6.009], [6.629, 0.207, 6.212], [0.399, 10.289, 8.163], [4.559, 6.758, 7.523], [2.968, 4.52, 9.872], [5.347, 8.088, 13.066], [2.836, 3.386, 5.551], [2.194, 7.564, 6.739], [0.96, 8.981, 10.225], [7.838, 1.337, 8.329], [1.74, 3.574, 9.369], [9.234, 6.25, 10.058], [4.456, 1.588, 6.322], [8.895, 8.801, 9.689], [5.72, 4.041, 16.934], [10.527, 2.475, 11.36], [5.479, 5.259, 9.633], [4.384, 9.805, 9.535], [5.238, 8.777, 10.496], [6.093, 2.84, 11.848], [0.028, 6.51, 5.591], [1.699, 10.145, 12.632], [10.154, 7.907, 7.744], [8.611, 7.567, 10.735], [5.563, 3.87, 5.317], [4.366, 4.037, 7.616], [1.603, 1.017, 13.481], [4.326, 9.26, 6.371], [7.028, 4.199, 6.019], [9.481, 4.925, 9.196], [9.268, 5.39, 13.824], [3.38, 8.829, 8.735], [7.637, 2.713, 6.227], [4.446, 3.638, 18.823], [9.451, 8.095, 12.047], [1.472, 2.885, 6.288], [4.687, 3.534, 11.478], [7.257, 7.025, 11.43], [5.947, 4.645, 18.541], [0.607, 7.782, 6.421], [4.307, 4.88, 10.69], [0.201, 0.11, 6.542], [2.168, 9.496, 11.203], [7.157, 3.916, 12.324], [0.399, 1.763, 12.766], [10.049, 3.923, 11.816], [7.798, 9.899, 13.452], [1.792, 2.91, 7.879], [9.182, 0.542, 6.23], [4.568, 7.815, 11.693], [8.081, 2.168, 9.706], [9.522, 5.233, 7.64], [6.724, 1.994, 10.618], [1.399, 2.423, 10.463], [10.381, 8.952, 8.976], [7.81, 1.194, 6.727], [5.103, 0.162, 6.763], [3.623, 8.076, 7.31], [0.517, 4.579, 9.448], [9.369, 1.641, 10.555], [5.194, 0.178, 8.371], [0.514, 9.245, 5.707], [6.644, 5.122, 7.314], [0.252, 3.848, 5.815], [9.777, 5.136, 6.053], [8.879, 8.735, 13.395], [4.396, 6.185, 11.62], [8.309, 4.967, 5.331], [1.154, 0.971, 15.061], [5.936, 7.533, 20.622], [5.937, 4.814, 20.438], [2.439, 6.069, 22.02], [2.438, 4.815, 20.438], [4.639, 2.138, 15.42], [8.13, 0.036, 17.808], [5.934, 0.813, 22.011], [8.642, 5.79, 16.839], [4.184, -0.48, 22.376], [4.064, 8.426, 18.837], [7.685, 8.651, 20.908], [0.686, 3.406, 20.926], [2.433, 2.288, 20.629], [7.406, 5.725, 13.013], [7.682, 1.961, 22.446], [9.433, 0.814, 22.014], [9.436, 2.292, 20.633], [4.772, -0.077, 14.336], [2.786, -0.605, 18.247], [5.435, 7.762, 15.966], [7.685, 7.215, 22.442], [2.429, -0.435, 20.425], [9.44, 4.82, 20.444], [9.432, -0.434, 20.425], [2.438, 7.536, 20.622], [7.541, 8.87, 18.755], [0.683, 1.96, 22.447], [5.934, -0.437, 20.424], [5.63, 1.859, 13.107], [4.186, 3.403, 20.918], [0.49, 9.635, 15.959], [0.768, 3.412, 18.724], [0.826, 2.216, 16.967], [4.187, 7.217, 22.441], [4.986, 5.718, 16.0], [6.248, 9.035, 14.531], [2.214, 5.007, 18.346], [5.903, 6.232, 18.069], [1.018, 6.129, 15.425], [5.936, 6.067, 22.021], [9.662, 3.214, 16.789], [0.521, 6.055, 18.314], [1.025, 8.768, 18.786], [7.682, -0.481, 22.381], [4.189, 4.772, 22.393], [10.103, 0.504, 17.204], [2.268, 9.241, 16.451], [10.196, 8.761, 14.348], [4.187, 8.652, 20.904], [7.206, 9.673, 16.334], [3.393, 6.021, 17.315], [7.687, 4.772, 22.398], [1.189, 4.155, 13.946], [9.437, 7.538, 20.63], [6.117, 5.541, 14.4], [4.937, 1.92, 17.428], [5.936, 2.288, 20.627], [0.694, 4.773, 22.401], [2.432, 0.813, 22.013], [6.843, 1.477, 17.881], [5.778, 8.411, 17.847], [9.374, 4.577, 18.175], [7.498, 4.031, 18.812], [0.688, 8.654, 20.906], [0.681, -0.481, 22.382], [9.439, 6.07, 22.026], [9.546, 6.688, 15.424], [7.685, 3.406, 20.923], [4.758, -0.109, 17.554], [4.184, 1.961, 22.442], [0.691, 7.216, 22.44], [10.336, 4.462, 13.18], [3.141, 1.669, 13.474], [3.333, 5.237, 14.767], [10.85, 7.61, 18.076], [3.273, 0.032, 10.508], [1.897, 3.963, 16.361], [10.023, 8.101, 16.855], [2.657, 1.433, 17.738], [1.886, 4.91, 15.064], [4.541, 1.396, 14.094], [7.982, 7.572, 14.263]]}, "run_times": ["melt and quench of 2 cells with the learned potential PET-MAD, 64 runs (155 atoms): 3,953 to 5,178 s each on 4 vCPUs (AMD EPYC).", "r²SCAN relaxation, 128 runs (155 atoms): 99 to 904 s each on 16 vCPUs (AMD EPYC, Intel Xeon).", "HSE06 single point, 3 runs (155 atoms): 358 to 512 s each on 16 vCPUs (AMD EPYC)."]}